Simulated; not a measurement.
{"formula": "LiCrP2O7", "space_group": "P2_1", "property": "electronic permittivity and Born charges", "method": {"name": "HSE06 perturbation theory, with the ions held, on the structure from r²SCAN+U (U = 1 eV on Cr), in its magnetic order", "program": "dft", "known_error": "In our tests of HSE06 on 15 magnetic insulators, beside four in which it gave no value or didn't finish, the electronic permittivity was typically 6% from the measured one, and no crystal's mean error was much over 10%, except in two compounds of Eu, whose values were 20 and 51% too high."}, "notes": ["The indices and the reflectance, at normal incidence, hold well below the gap and above the vibrations, and the polarisability is by Clausius and Mossotti's relation. A single permittivity is a mean over directions, and the single index and the reflectance follow from the mean electronic permittivity. The principal indices are listed lowest first, and the birefringence is their spread.", "Tensors have x along a and y in the plane of a and b, and a Born tensor is that of the atom at its site's listed position, with a row for each direction of the field. An element's sites are numbered in the structure's order.", "The structure's stability wasn't tested in HSE06.", "The remaining notes are on the crystal's structure and ground state.", "In our tests on oxides, the gap in r²SCAN with a U missed measured ones by 0.5 eV on average, and was about as often too wide as too narrow.", "r²SCAN+U can choose the wrong magnetic order, or give one to a crystal that really has none."], "caution": "The crystal's structure or ground state is in some doubt; see the notes after the results.", "values": {"electronic_permittivity": 2.82, "refractive_index": 1.68, "principal_refractive_indices": [1.654, 1.676, 1.704], "birefringence": 0.05, "reflectance_below_the_gap": 0.064, "electronic_polarisability_Å3_per_formula_unit": 11.3, "electronic_permittivity_tensor": [[2.89, 0, -0.05], [0, 2.81, 0], [-0.05, 0, 2.75]], "born_charges_e": [{"site": "Li", "mean": 1.12, "tensor": [[1.02, 0.04, 0.03], [-0.04, 1.15, 0.11], [-0.01, 0.12, 1.19]]}, {"site": "Cr", "mean": 3.46, "tensor": [[3.72, -0.26, -0.14], [0.44, 3.58, 0.09], [-0.2, -0.08, 3.09]]}, {"site": "P1", "mean": 3.93, "tensor": [[4.1, -0.2, -0.24], [0.36, 3.59, -0.75], [0.07, -0.33, 4.11]]}, {"site": "P2", "mean": 3.83, "tensor": [[4.06, -0.16, -0.03], [0.36, 3.78, -0.76], [-0.14, -0.76, 3.65]]}, {"site": "O1", "mean": -1.76, "tensor": [[-2.6, 0.74, 0.65], [0.83, -1.47, -0.48], [0.53, -0.36, -1.22]]}, {"site": "O2", "mean": -1.86, "tensor": [[-1.12, -0.22, 0.33], [-0.32, -1.94, 1.15], [0.3, 1.09, -2.53]]}, {"site": "O3", "mean": -1.75, "tensor": [[-2.04, 0.71, -0.54], [0.7, -1.8, 0.35], [-0.61, 0.46, -1.41]]}, {"site": "O4", "mean": -1.75, "tensor": [[-1.52, -0.65, 0.16], [-0.73, -2.32, 0.52], [0.2, 0.66, -1.4]]}, {"site": "O5", "mean": -1.69, "tensor": [[-2.05, 0.83, -0.43], [0.75, -1.68, 0.35], [-0.45, 0.3, -1.35]]}, {"site": "O6", "mean": -1.77, "tensor": [[-2.29, 0.31, 0.82], [0.53, -1.52, -0.5], [0.9, -0.38, -1.51]]}, {"site": "O7", "mean": -1.75, "tensor": [[-1.27, -0.21, -0.61], [-0.23, -1.37, -0.55], [-0.6, -0.52, -2.62]]}]}, "structure": {"cell": {"a": 4.791, "b": 8.01, "c": 6.94, "beta": 108.9}, "sites": [["Li", "2a", 0.1782, 0, 0.1754], ["Cr", "2a", 0.2161, 0.3645, 0.2287], ["P", "2a", 0.2082, 0.0812, 0.5852], ["P", "2a", 0.4021, 0.6847, 0.0219], ["O", "2a", 0.0629, 0.5431, 0.3573], ["O", "2a", 0.1313, 0.1712, 0.3819], ["O", "2a", 0.1854, 0.8291, 0.9776], ["O", "2a", 0.2492, 0.5165, 0.0111], ["O", "2a", 0.3944, 0.9273, 0.5864], ["O", "2a", 0.3952, 0.183, 0.1067], ["O", "2a", 0.4022, 0.2159, 0.7463]], "relaxed_in": "r²SCAN+U (U = 1 eV on Cr)", "starting_structure": "a measured one from the Crystallography Open Database"}, "ground_state": {"method": "r²SCAN+U", "program": "dft", "energy_above_hull_meV_per_atom": 0, "magnetic_order": "ferromagnetic", "kind_of_order_is_decided_in_this_method": false}, "notes_on_the_results": {"notes": ["The remaining notes are on the crystal's structure and ground state.", "The magnetic order is undecided, since the lowest states are too close to rank with confidence.", "The gap depends on the order: in r²SCAN+U and on the same k-points, another state, with opposed spins and no net moment, has a gap that is 0.31 eV wider."]}, "run_times": {"this_property": ["HSE06 single point (22 atoms, 12 k-points, spin-polarised): 35 s on 16 vCPUs (AMD EPYC).", "HSE06 DFPT permittivity and Born charges with their ground state (22 atoms, 12 k-points, further k-points of its own for the field's response, spin-polarised): 4.4 min on 16 vCPUs (AMD EPYC).", "Together these used 80 vCPU-minutes."]}}